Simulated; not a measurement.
{"material": "amorphous SiO₂/largely crystalline HfO₂ with an oxide layer of 75% Sn and 25% La", "family": "dipole layers between amorphous silica and largely crystalline hafnia", "design": {"dopant": "Sn", "codopant": "La", "share": 25}, "added_cations_1e14_per_cm2": {"La": 1.81, "Sn": 5.44}, "method": "Learned potentials made this structure. NEP89 quenched the two films, and PET-MAD relaxed them, and then, with every mass set to 25 u, melted the middle of the stack at 5000 K, held it at 3200 K for 4.5 ps, cooled it to 1400 K in 9 ps and then to 100 K, and relaxed it. r²SCAN at 500 eV (PAW, Γ point, dipole correction) then relaxed it for up to 12 steps, towards 0.12 eV/Å. Atoms tagged 0 stayed where the potentials put them, and those tagged 2 moved as one body. The undoped stacks' and crystalline oxides' values were calculated beforehand in the DFT code, with the same PAW files. A threshold shift is the vacuum step of a blank, which is the same stack with a layer of HfO₂, less this stack's.", "check_against_measurements": "This method missed its check: for six elements, differences between mean shifts were 0.32 V off, where 0.25 was allowed and predicting no change gives 0.44. That supports a large change's direction, and not its size. The other quantities are unchecked. No measured shift was compared for Sn.", "limits": "There is no silicon channel, gate metal or fixed charge, and the layer was put at the interface by hand. The potentials have no explicit long-range electrostatics. PET-MAD's energies favour large dipoles more than r²SCAN's do, so it probably exaggerates differences between layers. The slab's free faces can set its gap. The melt's height is fixed by an assumed volume for each oxide, which the added thickness mostly repeats.", "note": "This is one small glass. Its step scatters from glass to glass by 0.6 to 1.2 V, depending on the layer, so only the mean of many is a prediction. A state's shares are as the DFT code divides it among the atoms, and another division would give other shares.", "zero_of_the_shifts": "The blank only adds HfO₂ to HfO₂, which should shift nothing, yet its vacuum step lies 0.26 ± 0.05 V from that of the stack with no layer, for an unknown cause. So the zero of these shifts is unsure by about that much, and those from the blank were mostly more negative than the measured ones. This layer's mean shift is negative from the blank and positive from the stack with no layer, so the calculation doesn't show which way it moves a threshold.", "threshold_shift_of_all_cells_V": {"mean": -0.218, "standard_error": 0.074, "cells": 124, "mean_from_the_stack_with_no_layer": 0.048}, "r2SCAN": {"vacuum_step_hafnia_less_silica_eV": -2.385, "slab_gap_eV": 3.325, "highest_filled_state_shares": {"Si": 0.02, "O": 0.95, "Hf": 0.0, "Sn": 0.01, "La": 0.02}, "lowest_empty_state_shares": {"Si": 0.02, "O": 0.61, "Hf": 0.05, "Sn": 0.29, "La": 0.03}, "threshold_shift_V": 1.424, "largest_force_left_eV_per_angstrom": 0.1, "dopants": {"La": {"effective_coordination_number": 4.33, "oxygen_bond_angstrom": 2.372, "share_of_its_oxygens_on_Si": 0.67, "share_of_its_oxygens_on_Hf": 0.0}, "Sn": {"effective_coordination_number": 4.57, "oxygen_bond_angstrom": 1.993, "share_of_its_oxygens_on_Si": 0.52, "share_of_its_oxygens_on_Hf": 0.28}}, "Si_O_Si_bridges": 40, "oxygens_on_one_Si": 16, "O_O_bonds": 0}, "structure_from_the_learned_potentials": {"cell_angstrom": [10.5, 10.5, 29.0], "elements": "Si O Si O O Si Si O Si O O O O Si O Si O O O O Si O Si O O Si Si Si O O O O Si O O Si O O O Si O O O Si O Si O O O O O O O Si Si O O O O O O O Si Si Si O Si O O Si O O Hf Hf Hf Hf Hf O O O Hf Hf O Hf Hf O O O O O O Hf O O O O O O Hf Hf O Hf O O O O O O Hf O O O Hf O Hf O Hf Hf O O O O O Hf O Hf O O O O O Hf Hf O Hf Hf O O O O O O O O O O Sn Sn Sn O O O O O La O Sn O O O Sn La O O O O Sn", "tags": "11110010100100000000010111100001010100101010001010110011000111111111001122212222211122112112121211111212111212122212112122121212122112212111212211111111111111111111111", "positions_angstrom": [[3.607, 7.258, 12.793], [3.024, 1.573, 11.873], [9.913, 1.773, 11.395], [9.12, 8.394, 12.025], [0.617, 8.298, 5.526], [5.634, 7.336, 8.207], [2.689, 2.557, 13.101], [6.863, 6.361, 8.657], [10.41, 9.147, 11.351], [8.092, 10.269, 7.603], [0.619, 5.64, 5.662], [5.084, 7.968, 9.556], [3.835, 1.949, 5.036], [0.667, 4.243, 6.492], [4.625, 6.351, 7.381], [8.202, 0.136, 6.008], [4.425, 3.103, 7.278], [7.179, 9.641, 5.196], [0.771, 4.534, 8.091], [8.822, 2.155, 8.237], [4.677, 1.736, 8.116], [5.116, 6.765, 13.212], [8.435, 2.931, 6.87], [2.702, 8.912, 9.014], [0.992, 7.426, 15.251], [1.398, 5.16, 12.194], [4.254, 1.232, 10.901], [1.352, 7.004, 6.122], [7.817, 1.752, 5.885], [5.42, 7.312, 5.035], [9.778, 3.491, 6.17], [0.307, 8.436, 9.924], [3.579, 0.453, 5.679], [8.304, 2.106, 11.3], [2.006, 3.444, 6.06], [3.833, 8.749, 10.134], [9.753, 10.49, 5.528], [1.272, 7.04, 7.756], [3.307, 7.884, 11.363], [5.799, 8.831, 5.601], [4.349, 10.153, 10.699], [2.869, 7.014, 5.574], [1.355, 6.365, 18.073], [7.788, 0.97, 8.651], [6.238, 1.427, 8.44], [0.658, 9.84, 6.024], [8.201, 1.149, 15.023], [2.009, 0.063, 5.469], [9.302, 4.925, 9.755], [0.725, 9.852, 7.633], [7.604, 0.164, 10.045], [0.19, 2.792, 10.392], [3.978, 0.544, 7.257], [3.627, 3.347, 5.882], [9.052, 2.308, 14.211], [10.288, 0.24, 10.987], [5.976, 8.555, 7.194], [4.214, 4.76, 5.283], [7.401, 4.099, 7.393], [0.034, 5.786, 12.711], [6.448, 4.458, 10.961], [3.917, 1.957, 9.513], [9.692, 3.361, 16.752], [0.27, 4.303, 9.651], [7.164, 0.934, 11.408], [2.659, 5.957, 12.836], [1.192, 8.531, 8.573], [4.354, 1.255, 19.636], [4.566, 9.791, 5.118], [4.319, 6.324, 5.778], [10.071, 1.744, 13.03], [1.377, 5.088, 10.565], [6.925, 4.462, 22.433], [9.512, 2.709, 23.532], [4.262, 9.711, 23.525], [2.584, 4.624, 18.293], [9.514, 9.708, 23.53], [8.365, 0.962, 23.958], [5.516, 6.21, 21.949], [2.794, 6.211, 22.144], [1.678, 4.462, 22.436], [5.497, 6.075, 19.779], [9.673, 9.243, 14.65], [0.172, 2.782, 19.814], [9.511, 6.207, 23.531], [5.556, 4.464, 23.908], [9.353, 6.754, 18.011], [1.529, 4.581, 20.236], [0.306, 7.964, 23.898], [3.024, 4.207, 16.454], [9.452, 1.007, 20.084], [1.678, 7.962, 22.428], [6.637, 6.354, 18.189], [8.364, 4.462, 23.96], [5.654, 2.999, 15.85], [0.305, 4.457, 23.906], [3.455, 8.37, 14.009], [1.44, 0.791, 20.283], [2.645, 7.959, 18.275], [2.69, 0.761, 18.594], [6.904, 2.544, 18.257], [6.927, 7.957, 22.43], [5.797, 5.728, 15.594], [2.791, 2.714, 22.148], [6.811, 0.986, 20.314], [4.727, 4.193, 18.645], [10.136, 2.749, 15.342], [0.267, 2.704, 21.95], [5.696, 2.767, 19.79], [8.046, 6.208, 22.138], [9.221, 7.92, 20.194], [5.512, 2.72, 21.949], [6.928, 0.962, 22.43], [2.791, 9.712, 22.137], [0.081, 9.64, 19.81], [5.554, 0.963, 23.897], [8.133, 0.917, 18.612], [5.462, 9.916, 19.868], [8.365, 7.954, 23.958], [9.545, 4.413, 19.822], [8.041, 2.713, 22.143], [3.115, 7.965, 23.955], [9.183, 9.655, 18.264], [4.262, 2.713, 23.534], [1.356, 7.973, 20.208], [1.676, 0.961, 22.43], [6.724, 9.792, 18.339], [3.115, 0.96, 23.956], [8.938, 6.457, 14.958], [0.264, 9.713, 21.944], [5.556, 7.962, 23.901], [7.922, 8.024, 18.655], [6.408, 4.416, 16.97], [3.114, 4.465, 23.965], [4.263, 6.212, 23.534], [10.475, 6.176, 19.796], [5.514, 9.707, 21.942], [4.051, 3.262, 13.668], [0.353, 4.441, 17.1], [6.602, 4.494, 20.386], [0.271, 6.207, 21.951], [1.897, 2.679, 18.586], [0.305, 0.957, 23.904], [8.038, 9.709, 22.148], [2.337, 1.609, 14.39], [5.715, 1.698, 11.448], [7.846, 9.858, 14.34], [7.418, 4.683, 9.319], [10.029, 7.459, 13.603], [6.52, 8.84, 15.331], [3.754, 7.918, 16.669], [6.404, 7.975, 20.22], [1.398, 9.671, 18.097], [7.129, 10.412, 12.626], [6.16, 4.428, 13.181], [8.06, 3.447, 13.732], [3.743, 2.574, 15.647], [1.574, 3.636, 12.744], [8.326, 4.21, 16.656], [3.36, 0.958, 16.746], [5.053, 7.531, 15.192], [1.625, 9.718, 14.757], [3.726, 9.381, 19.197], [3.64, 6.396, 19.181], [0.987, 8.905, 12.603], [9.664, 2.224, 17.924], [10.324, 6.253, 16.362]]}, "structure_after_r2SCAN": {"cell_angstrom": [10.5, 10.5, 29.0], "elements": "Si O Si O O Si Si O Si O O O O Si O Si O O O O Si O Si O O Si Si Si O O O O Si O O Si O O O Si O O O Si O Si O O O O O O O Si Si O O O O O O O Si Si Si O Si O O Si O O Hf Hf Hf Hf Hf O O O Hf Hf O Hf Hf O O O O O O Hf O O O O O O Hf Hf O Hf O O O O O O Hf O O O Hf O Hf O Hf Hf O O O O O Hf O Hf O O O O O Hf Hf O Hf Hf O O O O O O O O O O Sn Sn Sn O O O O O La O Sn O O O Sn La O O O O Sn", "tags": "11110010100100000000010111100001010100101010001010110011000111111111001122212222211122112112121211111212111212122212112122121212122112212111212211111111111111111111111", "positions_angstrom": [[3.832, 7.402, 12.781], [3.222, 1.645, 12.017], [10.041, 1.908, 11.393], [9.265, 8.574, 12.117], [0.617, 8.298, 5.526], [5.634, 7.336, 8.207], [2.959, 2.763, 13.156], [6.863, 6.361, 8.657], [10.511, 9.286, 11.318], [8.092, 10.269, 7.603], [0.619, 5.64, 5.662], [5.119, 8.008, 9.549], [3.835, 1.949, 5.036], [0.667, 4.243, 6.492], [4.625, 6.351, 7.381], [8.202, 0.136, 6.008], [4.425, 3.103, 7.278], [7.179, 9.641, 5.196], [0.771, 4.534, 8.091], [8.822, 2.155, 8.237], [4.677, 1.736, 8.116], [5.369, 6.987, 13.178], [8.435, 2.931, 6.87], [2.723, 8.925, 9.004], [1.37, 7.772, 15.193], [1.62, 5.325, 12.198], [4.345, 1.29, 10.912], [1.352, 7.004, 6.122], [7.817, 1.752, 5.885], [5.42, 7.312, 5.035], [9.778, 3.491, 6.17], [0.328, 8.508, 9.919], [3.579, 0.453, 5.679], [8.43, 2.222, 11.326], [2.006, 3.444, 6.06], [3.874, 8.808, 10.108], [9.753, 10.49, 5.528], [1.272, 7.04, 7.756], [3.388, 7.966, 11.366], [5.799, 8.831, 5.601], [4.384, 10.214, 10.68], [2.869, 7.014, 5.574], [1.845, 6.801, 18.078], [7.788, 0.97, 8.651], [6.238, 1.427, 8.44], [0.658, 9.84, 6.024], [8.504, 1.469, 15.045], [2.009, 0.063, 5.469], [9.378, 5.03, 9.81], [0.725, 9.852, 7.633], [7.696, 0.237, 10.083], [0.317, 2.914, 10.394], [3.978, 0.544, 7.257], [3.627, 3.347, 5.882], [9.346, 2.614, 14.209], [10.384, 0.374, 10.972], [5.976, 8.555, 7.194], [4.214, 4.76, 5.283], [7.401, 4.099, 7.393], [0.305, 5.995, 12.797], [6.559, 4.478, 10.931], [3.935, 1.99, 9.53], [10.135, 3.791, 16.702], [0.358, 4.42, 9.674], [7.287, 1.061, 11.417], [2.925, 6.066, 12.847], [1.213, 8.542, 8.56], [4.857, 1.724, 19.729], [4.566, 9.791, 5.118], [4.319, 6.324, 5.778], [10.288, 1.928, 13.021], [1.467, 5.234, 10.572], [7.44, 4.965, 22.447], [10.027, 3.211, 23.545], [4.777, 10.214, 23.538], [3.107, 5.095, 18.291], [10.03, 10.211, 23.543], [8.88, 1.465, 23.971], [6.031, 6.712, 21.962], [3.309, 6.714, 22.158], [2.193, 4.964, 22.449], [6.017, 6.566, 19.781], [10.02, 9.585, 14.632], [0.689, 3.267, 19.807], [10.026, 6.71, 23.545], [6.071, 4.967, 23.922], [9.873, 7.238, 18.054], [2.059, 5.07, 20.247], [0.821, 8.466, 23.911], [3.52, 4.665, 16.452], [9.966, 1.501, 20.086], [2.194, 8.465, 22.442], [7.157, 6.836, 18.208], [8.879, 4.964, 23.973], [6.099, 3.488, 15.769], [0.82, 4.96, 23.919], [3.709, 8.587, 13.937], [1.956, 1.299, 20.311], [3.128, 8.433, 18.286], [3.222, 1.236, 18.624], [7.372, 2.998, 18.238], [7.442, 8.459, 22.443], [6.183, 6.187, 15.636], [3.306, 3.216, 22.162], [7.337, 1.481, 20.323], [5.234, 4.668, 18.644], [10.458, 3.087, 15.304], [0.782, 3.206, 21.963], [6.201, 3.244, 19.791], [8.561, 6.71, 22.151], [9.732, 8.424, 20.218], [6.028, 3.222, 21.962], [7.444, 1.464, 22.444], [3.306, 10.215, 22.15], [0.588, 10.143, 19.82], [6.07, 1.466, 23.91], [8.639, 1.401, 18.61], [5.976, 10.407, 19.881], [8.88, 8.457, 23.971], [10.083, 4.91, 19.826], [8.556, 3.216, 22.157], [3.63, 8.468, 23.968], [9.699, 10.142, 18.276], [4.777, 3.216, 23.548], [1.876, 8.457, 20.224], [2.191, 1.464, 22.444], [7.233, 10.274, 18.355], [3.63, 1.463, 23.969], [9.301, 6.856, 15.085], [0.779, 10.215, 21.958], [6.071, 8.465, 23.914], [8.429, 8.511, 18.68], [6.852, 4.873, 16.943], [3.63, 4.968, 23.979], [4.779, 6.715, 23.547], [11.001, 6.675, 19.82], [6.029, 10.21, 21.955], [4.349, 3.501, 13.62], [0.837, 4.844, 16.992], [7.1, 4.974, 20.398], [0.786, 6.71, 21.964], [2.408, 3.159, 18.6], [0.82, 1.459, 23.917], [8.553, 10.212, 22.161], [2.658, 1.941, 14.54], [5.818, 1.756, 11.403], [8.187, 10.173, 14.341], [7.522, 4.718, 9.29], [10.34, 7.716, 13.627], [6.809, 9.198, 15.292], [4.126, 8.366, 16.62], [6.927, 8.463, 20.242], [1.906, 10.168, 18.147], [7.283, 10.623, 12.698], [6.464, 4.7, 13.12], [8.404, 3.771, 13.692], [4.192, 3.014, 15.632], [1.826, 3.794, 12.724], [8.782, 4.658, 16.669], [4.001, 1.499, 16.856], [5.354, 7.893, 15.115], [1.896, 10.056, 14.555], [4.274, 9.848, 19.148], [4.162, 6.885, 19.169], [1.168, 9.089, 12.502], [10.156, 2.706, 17.924], [10.769, 6.662, 16.399]]}, "run_times": ["melt and quench of 2 cells with the learned potential PET-MAD, 64 runs (167 atoms): 2,199 to 6,487 s each on 4 vCPUs (AMD EPYC, Intel Xeon).", "r²SCAN relaxation, 127 runs (167 atoms): 126 to 1,233 s each on 16 vCPUs (AMD EPYC, Intel Xeon).", "HSE06 single point, 4 runs (167 atoms): 661 to 1,401 s each on 16 vCPUs (AMD EPYC, Intel Xeon)."]}